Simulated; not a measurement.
{"formula": "Y(SeO3)F", "space_group": "P-1", "property": "electric field gradients and quadrupole couplings", "method": {"name": "r²SCAN", "program": "dft", "known_error": "In our tests on 74 crystals, 83 quadrupole couplings of various elements lay typically 10% from the measured ones, and within 25% four times in five, though small ones can be far off."}, "notes": ["The gradients are for atoms at rest. Vzz is the tensor's principal value of largest size. A coupling is the size of eQVzz/h, for the isotope's tabulated quadrupole moment Q (Stone, IAEA, INDC(NDS)-0833, 2021). A site's number counts its element's sites in the structure's order.", "The remaining notes are on the crystal's structure and ground state.", "The gap in r²SCAN is typically 20 to 30% too narrow, by our tests."], "caution": "Some of these results are doubtful; see the notes after them.", "structure": {"cell": {"a": 4.366, "b": 6.53, "c": 6.958, "alpha": 92.4, "beta": 95.03, "gamma": 96.49}, "sites": [["Y", "2i", 0.0414, 0.1359, 0.2573], ["Se", "2i", 0.18, 0.3554, 0.7783], ["O", "2i", -0.0075, 0.817, 0.0713], ["O", "2i", 0.0889, 0.4867, 0.2695], ["O", "2i", 0.1167, 0.177, 0.5857], ["F", "2i", 0.4583, 0.8422, 0.7589]], "relaxed_in": "r²SCAN", "starting_structure": "a calculated one from the Open Quantum Materials Database"}, "values": {"sites": {"Y": {"Vzz_1e21_V_per_m2": -1.67, "asymmetry": 0.99}, "Se": {"Vzz_1e21_V_per_m2": -35.7, "asymmetry": 0.18}, "O1": {"Vzz_1e21_V_per_m2": 13.0, "asymmetry": 0.09, "Vzz_axis": "towards a neighbouring Se", "isotope": "17O", "quadrupole_coupling_size_MHz": 8.07, "highest_NQR_line_MHz": 2.42}, "O2": {"Vzz_1e21_V_per_m2": 13.3, "asymmetry": 0.16, "Vzz_axis": "towards a neighbouring Se", "isotope": "17O", "quadrupole_coupling_size_MHz": 8.23, "highest_NQR_line_MHz": 2.46}, "O3": {"Vzz_1e21_V_per_m2": 13.4, "asymmetry": 0.13, "Vzz_axis": "towards a neighbouring Se", "isotope": "17O", "quadrupole_coupling_size_MHz": 8.28, "highest_NQR_line_MHz": 2.48}, "F": {"Vzz_1e21_V_per_m2": 3.52, "asymmetry": 0.16}}}, "ground_state": {"method": "r²SCAN", "program": "dft", "energy_above_hull_meV_per_atom": 10, "magnetic_order": "none"}, "notes_on_the_results": {"notes": ["By Löwdin's projections, O1's p orbital along the axis of Vzz holds 1.41 electrons, and the two across it 1.79 each on average; O2's p orbital along the axis of Vzz holds 1.41 electrons, and the two across it 1.78 each on average; O3's p orbital along the axis of Vzz holds 1.41 electrons, and the two across it 1.79 each on average. These counts move charge from anions to cations, so they compare only between sites with like neighbours, and to about 0.03 electron. In our tests such counts followed large changes of a gradient, but not always those of about 10%.", "Where the asymmetry is near 1, Vzz's sign and axis say little.", "The remaining notes are on the crystal's structure and ground state.", "Another structure of this formula, one from the Materials Project in space group P2_1/c, lies 7 meV per atom below the crystal."]}, "run_times": {"this_property": ["r²SCAN single point with electric field gradients (12 atoms, 216 k-points): 9 s on 16 vCPUs (AMD EPYC).", "r²SCAN single point (12 atoms, 216 k-points): 12 s on 16 vCPUs (AMD EPYC).", "Together these used 5.6 vCPU-minutes."]}}